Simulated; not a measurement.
{"formula": "Sr2Al2SiO7", "space_group": "P2_1", "property": "lattice thermal conductivity", "of": {"temperature_K": 600}, "method": {"name": "the phonons' Boltzmann equation with three-phonon, four-phonon and isotope scattering, and wave-like tunnelling between branches, on forces from r²SCAN", "program": "The DFT code, phono3py 4.13 and FourPhonon 1.3, with our own scripts for the force constants", "known_error": "In our test of r²SCAN near 300 K on 44 crystals that are bonded in three dimensions, it lay typically 13% above single crystals' measured values and 50% above polycrystals', and one in ten was off by a factor of 2."}, "notes": ["The crystal is taken as perfectly ordered, and any mixing of its elements on one kind of site, as in a solid solution, would usually lower the conductivity, and greatly if their masses differ widely.", "The conductivity is a mean over directions, for the perfect lattice as it is at 0 K, whether or not that survives to this temperature.", "The force constants were fitted to the forces in 142 randomly displaced supercells, with Born charges found by perturbation theory with r²SCAN.", "The strongest bonds set the cubic forces' share, which says little of a loosely held atom.", "The carriers' medians are weighted by the heat that each mode carries, and that of the free path needn't be the product of the other two. These medians follow whichever modes still carry the heat, so more scattering can raise them.", "Branches are counted from the lowest at each wavevector.", "The phonons' mesh has 225 wavevectors, and a listed mode's share of the heat is that of all its equivalent wavevectors together. The modes nearest Γ also stand for the longer waves that the mesh misses, so their shares, and those of the lowest frequencies, depend on the mesh.", "Tunnelling between branches is in the conductivity, and is left out of the shares of the heat and of the medians.", "An element's sites are numbered in the order in which the structure lists them.", "Wavevectors q are in the reciprocal axes of the conventional cell.", "The remaining notes are on the crystal's structure and ground state.", "The gap in r²SCAN is typically 20 to 30% too narrow, by our tests."], "structure": {"cell": {"a": 5.268, "b": 7.836, "c": 7.846, "beta": 89.62}, "sites": [["Sr", "2a", 0.0042, 0, 0.0976], ["Sr", "2a", 0.0164, 0.6779, 0.4224], ["Al", "2a", 0.4669, 0.4763, 0.6074], ["Al", "2a", 0.499, 0.3344, 0.2466], ["Si", "2a", 0.4571, 0.1924, 0.8915], ["O", "2a", 0.2077, 0.9774, 0.388], ["O", "2a", 0.2392, 0.6932, 0.1045], ["O", "2a", 0.3141, 0.6655, 0.6788], ["O", "2a", 0.3186, 0.42, 0.4139], ["O", "2a", 0.3196, 0.2529, 0.0718], ["O", "2a", 0.3274, 0.0066, 0.8467], ["O", "2a", 0.3386, 0.3222, 0.7499]], "relaxed_in": "r²SCAN", "starting_structure": "a calculated one from the Materials Project"}, "values": {"conductivity_W_per_m_K": 2.3, "conductivity_by_axis_W_per_m_K": {"a": 1.7, "b": 2.7, "c": 2.5}, "isotopically_pure_conductivity_W_per_m_K": 2.3, "conductivity_in_100_nm_grains_W_per_m_K": 1.9, "conductivity_by_axis_within_one_100_nm_grain_W_per_m_K": {"a": 1.4, "b": 2.3, "c": 2.1}, "frequency_below_which_heat_is_carried_in_100_nm_grains_cm-1": {"50%": 68, "90%": 392}, "percent_of_heat_by_the_lowest_three_branches_in_100_nm_grains": 63, "lattice_thermal_diffusivity_mm2_per_s": 0.85, "isochoric_heat_capacity_MJ_per_m3_K": 2.74, "heat_carriers": {"median_free_path_nm": 19, "median_speed_km_per_s": 3.4, "median_lifetime_ps": 5.9, "percent_of_heat_capacity_that_carries_half_the_heat": 0.32}, "frequency_below_which_heat_is_carried_cm-1": {"50%": 57, "90%": 348}, "percent_of_heat_by_frequency_cm-1": {"0 to 50": 41, "50 to 100": 34, "100 to 150": 4, "150 to 200": 4, "200 to 250": 3, "250 to 300": 2, "300 to 350": 2, "350 to 400": 3, "400 to 450": 1, "450 to 500": 1, "over 500": 5}, "percent_of_heat_by_branch": {"1": 20, "2": 33, "3": 18, "4": 3, "5": 0, "6": 0, "7 to 72": 24}, "modes_that_carry_the_most_heat": [{"branch": 2, "at": "q = (0, 1/5, 0)", "equivalent_wavevectors": 2, "frequency_cm-1": 37, "speed_km_per_s": 4.0, "lifetime_ps": 27, "percent_of_heat": 6.2}, {"branch": 2, "at": "q = (0, 0, 1/5)", "equivalent_wavevectors": 2, "frequency_cm-1": 36, "speed_km_per_s": 4.0, "lifetime_ps": 25, "percent_of_heat": 5.6}, {"branch": 3, "at": "q = (1/9, 0, 0)", "equivalent_wavevectors": 2, "frequency_cm-1": 46, "speed_km_per_s": 6.4, "lifetime_ps": 12, "percent_of_heat": 5.3}, {"branch": 1, "at": "q = (1/9, 1/5, 0)", "equivalent_wavevectors": 4, "frequency_cm-1": 42, "speed_km_per_s": 3.5, "lifetime_ps": 17, "percent_of_heat": 4.5}, {"branch": 3, "at": "q = (0, 1/5, 0)", "equivalent_wavevectors": 2, "frequency_cm-1": 58, "speed_km_per_s": 6.0, "lifetime_ps": 9.0, "percent_of_heat": 4.4}, {"branch": 3, "at": "q = (0, 0, 1/5)", "equivalent_wavevectors": 2, "frequency_cm-1": 57, "speed_km_per_s": 5.8, "lifetime_ps": 8.9, "percent_of_heat": 4.2}, {"branch": 2, "at": "q = (1/9, 1/5, 0)", "equivalent_wavevectors": 4, "frequency_cm-1": 44, "speed_km_per_s": 3.8, "lifetime_ps": 9.8, "percent_of_heat": 3.1}, {"branch": 2, "at": "q = (0, 1/5, 1/5)", "equivalent_wavevectors": 4, "frequency_cm-1": 46, "speed_km_per_s": 3.4, "lifetime_ps": 9.9, "percent_of_heat": 2.6}], "heat_capacity_weighted_anharmonic_linewidth_percent_of_frequency": 3.6, "cubic_forces_at_classical_thermal_displacements_percent_of_harmonic": 21, "four_phonon_percent_of_heat_carrying_phonons_scattering": 14, "tunnelling_percent_of_conductivity": 30}, "ground_state": {"method": "r²SCAN", "program": "dft", "energy_above_hull_meV_per_atom": 0, "magnetic_order": "none"}, "notes_on_the_results": {"notes": ["The conductivity would be 13% higher without four-phonon scattering, and unchanged in the relaxation-time approximation.", "Our own correction for the longest sound waves, which phono3py's mesh samples poorly, gives 15% of the conductivity.", "The grains' walls are taken to scatter every phonon. The conductivity in grains includes 0.69 W/(m K) of tunnelling, which was calculated again with the walls' scattering added to the modes' widths. The values by axis within one grain include tunnelling.", "Tunnelling isn't calculated again for the mean values without four-phonon scattering and with one isotope of each element, but is held at 0.69 W/(m K).", "By the fitted force constants, the lowest optical mode at Γ is 78 cm⁻¹, with 96% of its kinetic energy on Sr (58% on Sr2 and 39% on Sr1); and the lowest mode of the waves that double the cell, at q = (0, 0, 1/2), is 64 cm⁻¹, with 54% of its kinetic energy on Sr (38% on Sr1 and 16% on Sr2) and 31% on O (11% on O6). A mode can be low because its atoms are heavy, so these shares needn't show which atom is held most loosely.", "A separate calculation of its harmonic spectrum, by frozen waves, found no imaginary mode at its own wavevectors."]}, "run_times": {"this_property": ["Drawing of randomly displaced supercells: 4 s on 4 vCPUs (AMD EPYC).", "r²SCAN single point, 146 runs: from 6 s (72 atoms, 4 k-points) to 35 s (120 atoms, 2×2×2 k-mesh) on 16 vCPUs, summing to 27 min.", "r²SCAN DFPT permittivity and Born charges with their ground state (24 atoms, 24 k-points, further k-points of its own for the field's response): 18 s on 16 vCPUs (AMD EPYC).", "phono3py and FourPhonon, phonon Boltzmann transport with three-phonon scattering and randomly sampled four-phonon processes, after a fit of force constants to given forces (24 atoms, 225 three-phonon q-points): 21 min on 16 vCPUs (AMD EPYC).", "Together these used 13 vCPU-hours."]}}